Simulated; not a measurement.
{"formula": "Zr5GaSb2", "space_group": "I4/mcm", "property": "relaxed structure and formation energy", "method": {"name": "r²SCAN", "program": "dft", "known_error": "On compounds other than oxides and halides in our tests, it missed measured formation enthalpies by 0.06 eV per atom and volumes by 1.6% on average. Its competing phases and elements may have used any of our builds. Put on one zero, their energies agreed within 0.13 meV per atom in nine of ten, but about one magnetic run in fifty ended in another state."}, "notes": ["A learned potential took the relaxation's first steps, and DFT finished it. No distortion of lower symmetry was looked for, except any that an order of spins or orbitals brings, so the crystal may be unstable against one.", "The values with spin–orbit coupling rest on a further run, with no atom moved. All the others leave it out.", "The hull is built from a list of measured and predicted phases of these elements, in the same method. Most of those were relaxed by a learned potential and then loosely by DFT, which in a few left the potential's cell as it was.", "In our tests the cohesive energies of 22 transition metals missed by 0.4 eV per atom on average, and a compound carries its elements' errors in proportion.", "The states at the Fermi level are averaged over about 0.1 eV.", "A label such as Zr1 counts that element's sites, in the structure's order.", "The formation energy is relative to ω-Zr (lower in r²SCAN than its usual form), α-Ga and rhombohedral Sb.", "Our list of phases has no other structure of this formula, so none was compared."], "values": {"formation_energy_eV_per_atom": -0.799, "energy_above_hull_meV_per_atom": 0, "cohesive_energy_eV_per_atom": 5.35, "band_gap_eV": 0.0, "states_at_fermi_level_per_eV_per_atom": 0.52, "unenhanced_sommerfeld_coefficient_mJ_per_K2_per_mol_of_atoms": 1.22, "density_g_per_cm3": 7.47, "volume_Å3_per_atom": 21.38, "magnetic_order": "none", "formation_energy_with_spin_orbit_eV_per_atom": -0.799, "band_gap_with_spin_orbit_eV": 0.0, "states_at_fermi_level_with_spin_orbit_per_eV_per_atom": 0.52, "dimensions_of_bonding": 3, "is_polar": false, "nearest_neighbours_Å": {"Ga–Ga": 2.77, "Zr–Zr": 2.77, "Zr–Ga": 2.87, "Zr–Sb": 2.92}, "neighbours": {"Zr1": "10 Zr (2 at 2.77 and 8 at 3.58 Å) and 4 Sb at 2.92 Å", "Zr2": "2 Ga at 2.87 Å, 4 Sb (1 at 2.95, 1 at 2.99 and 2 at 3.24 Å) and 9 Zr at 3.24 to 3.58 Å", "Ga": "2 Ga at 2.77 Å and 8 Zr at 2.87 Å", "Sb": "10 Zr at 2.92 to 3.24 Å"}, "shortest_distances_of_other_pairs_Å": {"Sb–Sb": 3.88}, "lowest_mixture_of_other_formulas": [{"formula": "Zr6GaSb2", "space_group": "P-62m", "share_of_atoms": 0.643, "formation_energy_eV_per_atom": -0.737, "structure_is_from": "Alexandria"}, {"formula": "Zr5GaSb3", "space_group": "P6_3/mcm", "share_of_atoms": 0.321, "formation_energy_eV_per_atom": -0.873, "structure_is_by_analogy": true}, {"formula": "ZrGa", "space_group": "I4_1/amd", "share_of_atoms": 0.036, "formation_energy_eV_per_atom": -0.724, "structure_is_from": "the Materials Project"}], "energy_above_that_mixture_meV_per_atom": -19}, "structure": {"cell": {"a": 11.115, "c": 5.538}, "sites": [["Zr", "4b", 0, 0.5, 0.25], ["Zr", "16k", 0.0759, 0.213, 0], ["Ga", "4a", 0, 0, 0.25], ["Sb", "8h", 0.1635, 0.6635, 0]], "relaxed_in": "r²SCAN", "before_relaxation": {"source": "a guess, made by putting other elements into a known structure and scaling its cell", "space_group": "I4/mcm", "cell": {"a": 10.997, "c": 5.435}, "sites": [["Zr", "4b", 0, 0.5, 0.25], ["Zr", "16k", 0.0744, 0.2166, 0], ["Ga", "4a", 0, 0, 0.25], ["Sb", "8h", 0.1643, 0.6643, 0]]}}, "notes_on_the_results": {"notes": ["The relaxed crystal is itself among the listed phases, one from our own calculations.", "No lower state came from starting with parallel spins. The first, coarse run had moments, which died in the relaxation."]}, "run_times": {"relaxation_and_ground_state": ["The learned potential PET-MAD, first guess at the structure, which DFT may not use (16 atoms): 18 s on 4 vCPUs (AMD EPYC).", "r²SCAN single point, 2 runs (16 atoms): 21 s (160 k-points, light settings) and 23 s (24 k-points, spin-polarised) on 4 vCPUs (Intel Xeon).", "r²SCAN single point, 3 runs (16 atoms): from 6 s (320 k-points) to 16 s (160 k-points, spin-polarised, light settings) on 16 vCPUs, summing to 35 s.", "r²SCAN relaxation, 2 runs (16 atoms, 160 k-points, spin-polarised, 5 steps): 28 to 37 s each on 16 vCPUs (Intel Xeon).", "r²SCAN single point with band energies (16 atoms, 160 k-points, bands at 82 k-points): 20 s on 16 vCPUs (Intel Xeon).", "r²SCAN single point with density of states (16 atoms, 81 k-points, 648-point k-mesh for the density of states): 7 s on 16 vCPUs (AMD EPYC).", "r²SCAN+SOC single point with density of states (16 atoms, 81 k-points, 648-point k-mesh for the density of states): 25 s on 16 vCPUs (AMD EPYC).", "Together these used 45 vCPU-minutes."]}}